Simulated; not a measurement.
{"material": "amorphous Ge₄₇Se₃₁Te₂₂", "nominal_atomic_percent": {"Ge": 47.0, "Se": 31.0, "Te": 22.0}, "how_its_cells_were_made": "A learned potential (a NEP) cooled 6 melts of about 100 atoms (starting temperature 1200 K) at 0.7 K/ps, under 0.3 GPa, and another, PET-MAD, annealed them. VASP, in r²SCAN+rVV10 without spin, then relaxed each glass's atoms and volume at 0 K. The melts were cooled under a load, which was chosen to bring six trial glasses near their measured densities. So fast a quench leaves more disorder than a real glass has, and the composition may really crystallise or unmix.", "cell": "Number 4 of 6. One cell's values scatter about the glass's.", "atoms_in_the_cell": {"Ge": 47, "Se": 31, "Te": 22}, "structure": {"method": "A learned potential's quench, last relaxed in r²SCAN+rVV10 by our DFT code.", "cubic_cell_side_angstrom": 14.087, "positions_angstrom": {"Ge": [[7.66, 10.41, 4.07], [5.49, 9.59, 4.98], [3.18, 10.01, 4.04], [2.43, 1.02, 1.01], [9.08, 8.36, 13.04], [2.6, 9.89, 9.47], [13.0, 4.21, 11.62], [3.32, 2.17, 7.74], [9.38, 7.25, 10.78], [9.34, 0.48, 13.11], [5.86, 3.78, 5.82], [10.36, 11.42, 6.62], [13.02, 0.06, 12.69], [0.28, 6.64, 7.97], [8.48, 12.97, 9.98], [12.58, 13.33, 9.31], [1.55, 11.08, 0.92], [2.41, 12.11, 10.69], [9.68, 3.21, 6.36], [9.2, 4.61, 3.04], [2.04, 5.77, 4.83], [6.11, 8.48, 8.05], [12.18, 5.97, 4.28], [7.83, 10.95, 12.67], [7.1, 6.6, 1.93], [12.49, 7.77, 13.99], [10.1, 10.83, 1.14], [6.11, 1.9, 1.28], [3.03, 6.7, 0.82], [4.95, 4.73, 9.65], [10.67, 4.41, 12.81], [7.01, 4.37, 12.14], [6.89, 1.69, 8.27], [5.74, 14.06, 11.98], [12.12, 10.95, 8.41], [12.58, 9.17, 10.29], [0.12, 2.51, 4.14], [10.09, 12.43, 3.16], [0.11, 9.31, 5.65], [3.59, 2.77, 4.14], [4.89, 9.59, 0.33], [3.38, 11.32, 7.51], [11.59, 2.13, 4.1], [2.07, 1.98, 11.1], [12.48, 12.77, 0.74], [0.66, 9.61, 3.11], [4.56, 4.66, 13.64]], "Se": [[0.81, 8.35, 9.98], [5.37, 1.33, 6.31], [9.24, 4.8, 10.82], [2.8, 8.62, 13.43], [5.04, 2.25, 9.85], [9.44, 9.53, 5.42], [4.42, 2.19, 13.52], [7.87, 12.78, 4.05], [11.66, 4.03, 2.5], [3.81, 4.64, 7.38], [7.63, 4.02, 7.74], [12.38, 9.75, 12.63], [1.95, 7.81, 6.41], [11.7, 6.93, 10.13], [3.2, 13.34, 8.79], [0.02, 12.45, 11.1], [1.83, 1.36, 5.39], [5.77, 7.4, 5.93], [10.4, 6.48, 0.08], [11.72, 12.47, 4.95], [5.82, 10.78, 7.18], [11.58, 0.79, 10.9], [8.11, 1.04, 10.99], [13.95, 4.6, 5.58], [9.89, 5.52, 5.35], [0.13, 11.21, 7.2], [8.01, 9.63, 1.86], [4.85, 7.86, 2.22], [2.8, 12.06, 5.37], [9.89, 11.69, 11.36], [3.82, 11.25, 2.0]], "Te": [[8.3, 2.29, 4.15], [3.28, 12.65, 13.02], [8.91, 13.5, 7.47], [0.2, 2.3, 13.19], [10.89, 0.56, 1.93], [1.7, 3.48, 2.23], [0.51, 13.31, 2.27], [5.45, 4.42, 2.19], [0.51, 2.93, 9.06], [8.62, 3.08, 0.01], [0.88, 7.0, 2.63], [2.63, 4.65, 11.24], [6.82, 6.93, 13.24], [6.27, 11.65, 10.48], [11.96, 9.08, 2.21], [13.81, 0.7, 7.54], [8.65, 8.11, 8.44], [12.28, 7.93, 6.74], [0.22, 6.14, 13.04], [7.17, 13.22, 0.13], [4.39, 0.52, 2.92], [4.51, 8.18, 10.12]]}}, "density": {"method": "The volume that VASP's r²SCAN+rVV10 gave after the learned potential's quench.", "known_error": "It was about 4% under the measured density in 32 chalcogenide glasses and films.", "g_per_cm3": 5.15}, "thermal_conductivity": {"method": "Calculated by the harmonic theory of Allen and Feldman, in r²SCAN+rVV10 without spin, by our plane-wave PAW DFT code. That relaxed the cell's atoms again at its volume, to 0.003 eV/Å, and found its force constants by perturbation theory, at 300 eV and Γ. They were interpolated to 4×4×4 wavevectors, with the long-ranged forces of the Born charges. A mode's diffusivity sums its couplings to the others by the heat flux, and we gave that sum's delta function a Gaussian's standard deviation of 0.38 meV, which is four spacings of the lower half of the modes. The modes have Bose–Einstein statistics, and the structure is frozen at every temperature. Anharmonicity, the long free paths of sound waves, any electrons' heat and a film's interfaces are left out.", "known_error": "It usually reads low, and it failed its check on changes. For about 35 chalcogenide glasses and films at room temperature, it gave a median of about 0.75 of the measured value, and 0.6 to 1.15 for eight in ten. Most bulk selenides read about 0.7, as did Ge₂Sb₂Te₅, the best-measured film, while one laboratory's films and two Te-rich glasses mostly read high. It followed the changes among bulk Ge–Ga–Se glasses, but among like tellurides it did worse than assuming none. Other temperatures are unchecked, and many such glasses soften or crystallise below 600 K.", "at_300_k_w_per_m_k": 0.18, "along_x_y_and_z_at_300_k_w_per_m_k": [0.193, 0.157, 0.19], "by_temperature_w_per_m_k": {"100 K": 0.163, "150 K": 0.173, "200 K": 0.177, "250 K": 0.179, "300 K": 0.18, "400 K": 0.181, "500 K": 0.181, "600 K": 0.182}}, "dielectric_response": {"method": "Perturbation theory in r²SCAN+rVV10 by our DFT code, on one shifted k-point, with the ions' part from the harmonic modes at Γ. One soft mode can dominate that part in a cell.", "known_error": "These weren't checked against measurements, and defect levels in a quenched cell's gap can inflate them. In 99 chalcogenide cells the electronic constant was a median 6% above that of a method in VASP, and the static one 9%. In this cell, the program warned that the k-points may be too few for this response.", "electronic_dielectric_constant": 17.8, "static_dielectric_constant": 36.5, "mean_born_charges_e": {"Ge": 2.34, "Se": -2.43, "Te": -1.56}}, "run_times": ["r²SCAN+rVV10 relaxation, perturbation theory with a field and Allen–Feldman sums in our DFT code (100 atoms): 1,040 s on 16 vCPUs (AMD EPYC)."]}